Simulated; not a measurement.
{"formula": "BaNb7O9", "space_group": "P4/mmm", "property": "dilute substitutional solute", "of": {"solute": "Al"}, "method": {"name": "r²SCAN supercell, relaxed in a fixed cell and corrected for its strain", "program": "dft", "known_error": "In pure non-magnetic metals, plain r²SCAN missed 22 measured heats of solution by 0.13 eV on average and up to 0.5, 32 changes of volume by 0.6 Å³ and up to 3.8, with transition metals' the worst, and 18 bindings with a vacancy by 0.07 eV and up to 0.2, and all three heats at saturation were 0.3 to 0.7 eV too high; no compound was checked."}, "notes": ["One atom of Al took the place of one of Nb or Ba or O in a supercell of 85 atoms that repeats every 9.4 Å, and the atoms were relaxed in the fixed cell. Each of eight unlike sites was calculated.", "An element's sites are numbered in the order in which the structure lists them."], "values": {"replaces": "Nb", "site": ["Nb", "2h", 0.5, 0.5, 0.1684], "heat_of_solution_from_its_element_eV": -0.02, "chemical_potential_of_the_replaced_atom_for_that_heat_from_its_element_eV": -0.13, "heat_of_solution_at_saturation_eV": 1.67, "change_of_volume_Å3_per_solute_atom": -5.3}, "structure": {"cell": {"a": 4.201, "c": 12.443}, "sites": [["Ba", "1a", 0, 0, 0], ["Nb", "1d", 0.5, 0.5, 0.5], ["Nb", "2h", 0.5, 0.5, 0.1684], ["Nb", "4i", 0, 0.5, 0.3285], ["O", "1c", 0.5, 0.5, 0], ["O", "2e", 0, 0.5, 0.5], ["O", "2g", 0, 0, 0.3345], ["O", "4i", 0, 0.5, 0.1608]], "relaxed_in": "r²SCAN", "starting_structure": "a measured one from the Crystallography Open Database"}, "ground_state": {"method": "r²SCAN", "program": "dft", "energy_above_hull_meV_per_atom": 0, "magnetic_order": "none"}, "notes_on_the_results": {"notes": ["Its heat of solution on Nb2 is −0.02 eV, counted from fcc Al (space group Fm-3m). That is for the growth of the host that favours the solute most, with a chemical potential, counted from the element at 0 K, of −0.13 eV for Nb, in equilibrium with solid NbO from the Materials Project and solid Ba₃Nb₁₆O₂₃ from the Materials Project. The heat would be 0.57 eV on Nb1, 0.91 eV on Nb3, 2.55 eV on Ba, 2.76 eV on O2, 3.09 eV on O3, 4.42 eV on O4 and 5.91 eV on O1, in the growth that favours each. So those differences needn't be site preferences. The Al prefers the site of Nb2 to that of Ba by 2.58 eV where the host is grown poorest in Nb or Ba, and the site of Nb2 to that of O2 by 2.66 eV where it is poorest in O. At saturation the heat on Nb2 is 1.67 eV, with chemical potentials, counted from the elements at 0 K, of −1.57 eV for Al and 0.00 eV for Nb, in equilibrium with elemental Nb, solid Ba₃Nb₁₆O₂₃ from the Materials Project and solid Al₂O₃ from the Materials Project. The higher the heat at saturation, the less dissolves.", "With the Al on Nb2, relaxing moves the nearest atoms: 5 O by 0.07 Å inwards on average. The Al ends 0.25 Å off the site, and as nearest neighbours has 5 O at 1.79 to 2.03 Å. By the cell's stress and the host's bulk modulus, each atom of Al would shrink the crystal by 5.3 Å³, or 41% of a mean atom's volume. For the fixed cell's strain, 0.01 eV has been taken off its energy there. This state has no moments, and no run started with one on the solute.", "On Nb1 the Al would change the volume by −5.9 Å³, and has 4 O at 2.00 Å. On Nb3 it would change the volume by −4.1 Å³, and has 4 O at 1.95 to 2.07 Å. On Ba it would change the volume by −0.1 Å³, ends 0.74 Å off the site, and has 1 O at 1.90 Å. On O2 it would change the volume by +6.3 Å³, ends 2.02 Å off the site, and has 5 O at 1.94 Å.", "No site between the atoms was calculated. Each cell was relaxed again after the Al had been pushed 0.3 Å off its place, so that no symmetry could hold it. That lowered the cell's energy by 0.37 eV for the lone Al on Ba and 3.63 eV for the lone Al on O2, and the results above are for those forms. A lower form may still have been missed. Zero-point motion and the entropy of vibrations are left out."]}, "run_times": {"this_property": ["Choice of a supercell: 2 s on 16 vCPUs (AMD EPYC).", "r²SCAN single point, 23 runs: from 41 s (17 atoms, 720 k-points) to 6.7 min (85 atoms, 144 k-points) on 16 vCPUs (AMD EPYC), summing to 70 min.", "r²SCAN relaxation in a fixed cell, 26 runs (85 atoms, 18 k-points): from 45 s (6 steps) to 3.7 min (15 steps) on 16 vCPUs (AMD EPYC), summing to 39 min.", "Together these used 29 vCPU-hours.", "Its runs, timed or not, include those on the perfect crystal, but not any shared ones behind its elements' energies and its competing phases."]}}